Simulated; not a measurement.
{"formula": "W2Rh9Zn", "space_group": "P4/mmm", "property": "orbital make-up of the electronic states", "method": {"name": "r²SCAN, with Löwdin's projections of the states", "program": "our DFT code", "known_error": "In our tests on 61 crystals, our DFT code and VASP agreed within 0.05 eV on a centre and 1 point on a share nine times in ten, but another choice of orbitals often changes a share by 10 to 60% of itself, and typically moves a centre by 0.1 eV, or by 0.3 for an early metal's d and 0.7 for a metal's p."}, "notes": ["Our DFT code projects the states on free atoms' orbitals, made orthogonal by Löwdin's method, and our own script averages over energy, so counts and shares are approximate.", "A shell's centre is the mean energy of the middle 80% of its filled states, over all its element's atoms, and its marks are the means around their 10% and 90% points. Its count includes its share of the bonds, so a formally empty shell has one too.", "In our tests against measurement (in arXiv:1505.05245 and arXiv:2007.11150), r²SCAN put the d states of Zn and Cd 1.6 to 3.2 eV too high.", "Energies are from the Fermi level, and states are counted down to −12 eV, or −17 for W 5d and Zn 3d. A shell may have gaps between its marks, so its centre is a mean and needn't be a level. Weight in a distant band can pull a mark far out, and the centre too.", "Densities of states are of both spins, and are converged to about 5%, except beside narrow peaks and in dips. Those at the Fermi level are averaged over about 0.1 eV, so beside a steep edge they take in its tail.", "The rest of the states lies in shells that aren't named, such as most elements' outer s, or in no orbital, as between the atoms. Most metals' empty p shells aren't projected on, so their neighbours' counts and shares take in part of that weight.", "These states are calculated without spin–orbit coupling, which would split W 5d."], "values": {"filled_shells": {"W 5d": {"electrons_per_atom": 4.7, "centre_eV": -3.63, "lower_mark_eV": -5.8, "upper_mark_eV": -1.1}, "Rh 4d": {"electrons_per_atom": 8.2, "centre_eV": -3.07, "lower_mark_eV": -5.5, "upper_mark_eV": -0.8}, "Zn 3d": {"electrons_per_atom": 10.0, "centre_eV": -7.0, "lower_mark_eV": -7.1, "upper_mark_eV": -6.1}}, "states_at_the_fermi_level_per_eV_per_atom": 0.67, "mean_states_per_eV_per_atom_in_ranges_from_the_fermi_level": {"−1.5 to 0 eV": 1.06, "−0.3 to 0 eV": 0.71, "0 to 0.3 eV": 0.65, "0 to 1.5 eV": 0.78}, "shares_at_the_fermi_level_percent": {"Rh 4d": 74, "W 5d": 12, "the rest": 14}, "states_at_the_fermi_level_per_eV_per_atom_of_its_element": {"W 5d": 0.47, "Rh 4d": 0.66, "Zn 3d": 0.038}}, "structure": {"cell": {"a": 3.829, "c": 11.441}, "sites": [["W", "2g", 0, 0, 0.3258], ["Rh", "1c", 0.5, 0.5, 0], ["Rh", "2e", 0, 0.5, 0.5], ["Rh", "2h", 0.5, 0.5, 0.3358], ["Rh", "4i", 0, 0.5, 0.1704], ["Zn", "1a", 0, 0, 0]], "relaxed_in": "r²SCAN", "starting_structure": "a calculated one from the Alexandria database"}, "ground_state": {"method": "r²SCAN", "program": "our DFT code", "energy_above_hull_meV_per_atom": 5, "magnetic_order": "none"}, "notes_on_the_results": {"notes": ["Within 1.5 eV of the Fermi level the density of states, per eV and atom and averaged over about 0.1 eV, is highest (1.43) at −1.30 eV. Within 1.5 eV of the Fermi level it is lowest (0.53) at +0.75 eV."]}, "run_times": {"this_property": ["Our DFT code, r²SCAN single point with density of states (12 atoms, 243 k-points, 1,734-point k-mesh for the density of states): 16 s on 16 vCPUs (AMD EPYC)."]}}